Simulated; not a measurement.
{"formula": "FeRhPd", "space_group": "I4mm", "property": "relaxed structure and formation energy", "method": {"name": "r²SCAN", "program": "dft", "known_error": "On magnetic metals in our tests, it missed measured formation enthalpies by 0.08 eV per atom and volumes by 2% on average. Its competing phases and elements may have used any of our builds. Put on one zero, their energies agreed within 0.13 meV per atom in nine of ten, but about one magnetic run in fifty ended in another state."}, "notes": ["A learned potential took the relaxation's first steps, and DFT finished it. No distortion of lower symmetry was looked for, except any that an order of spins or orbitals brings, so the crystal may be unstable against one.", "The hull is built from a list of measured and predicted phases of these elements, in the same method. Most of those were relaxed by a learned potential and then loosely by DFT, which in a few left the potential's cell as it was.", "In our tests the cohesive energies of 22 transition metals missed by 0.4 eV per atom on average, and a compound carries its elements' errors in proportion.", "The states at the Fermi level are averaged over about 0.1 eV.", "The formation energy is relative to ferromagnetic bcc Fe, fcc Rh and fcc Pd (ferromagnetic in r²SCAN, unlike the real metal; the moments lower that metal by about 10 meV per Pd atom).", "Our list of phases has no other structure of this formula, so none was compared.", "r²SCAN puts the magnetic metals Cr, Fe and Co too low in energy beside many of their compounds, so one that has been made can seem unstable, most of all where that element is among its competing phases. In our tests, the formation energies of CoSb, Co₂P, Zr₂Co, HfCo₂, FeGe, FeSi and Cr₃Si lay about 0.1 to 0.2 eV per atom above measured ones, but those of Pt's alloys with Cr or Fe (CrPt₃, FePt, FePt₃ and Fe₃Pt) lay about as far below.", "The calculation leaves out spin–orbit coupling, which is strong on Rh, and can change or remove the moments, and with them the order and any gap.", "r²SCAN can give a metal moments that are too large, or that the real one lacks, and can choose the wrong order."], "values": {"formation_energy_eV_per_atom": -0.102, "energy_above_hull_meV_per_atom": 79, "cohesive_energy_eV_per_atom": 4.84, "band_gap_eV": 0.0, "states_at_fermi_level_per_eV_per_atom": 0.57, "unenhanced_sommerfeld_coefficient_mJ_per_K2_per_mol_of_atoms": 1.34, "density_g_per_cm3": 10.5, "volume_Å3_per_atom": 13.98, "magnetic_order": "ferromagnetic", "kind_of_order_is_decided_in_this_method": true, "net_moment_μB_per_formula_unit": 4.46, "dimensions_of_bonding": 3, "is_polar": true, "nearest_neighbours_Å": {"Fe–Rh": 2.53, "Fe–Pd": 2.64}, "neighbours": {"Fe": "4 Rh at 2.53 Å, 4 Pd at 2.64 Å and 4 Fe at 2.81 Å [cuboctahedron]", "Rh": "4 Fe at 2.53 Å, 4 Rh at 2.81 Å and 4 Pd at 2.82 Å [cuboctahedron]", "Pd": "4 Fe at 2.64 Å, 4 Pd at 2.81 Å and 4 Rh at 2.82 Å [cuboctahedron]"}, "lowest_mixture_of_other_formulas": [{"formula": "FeRh", "space_group": "Pm-3m", "share_of_atoms": 0.444, "formation_energy_eV_per_atom": -0.235, "structure_is_from": "the Materials Project"}, {"formula": "Fe2Pd7", "space_group": "Fmmm", "share_of_atoms": 0.429, "formation_energy_eV_per_atom": -0.157, "structure_is_by_analogy": true}, {"formula": "FeRh7", "space_group": "Fm-3m", "share_of_atoms": 0.127, "formation_energy_eV_per_atom": -0.065, "structure_is_from": "Alexandria"}], "energy_above_that_mixture_meV_per_atom": 79}, "structure": {"cell": {"a": 2.811, "c": 10.613}, "sites": [["Fe", "2a", 0, 0, 0], ["Rh", "2a", 0, 0, 0.3518], ["Pd", "2a", 0, 0, 0.6636]], "relaxed_in": "r²SCAN", "before_relaxation": {"source": "a calculated one from the Alexandria database", "space_group": "I4mm", "cell": {"a": 2.748, "c": 11.168}, "sites": [["Fe", "2a", 0, 0, 0], ["Rh", "2a", 0, 0, 0.3467], ["Pd", "2a", 0, 0, 0.6633]]}}, "run_times": {"relaxation_and_ground_state": ["The learned potential PET-OMat, first guess at the structure, which DFT may not use (3 atoms): 8 s on 4 vCPUs (Intel Xeon).", "r²SCAN single point, 10 runs: from 5 s (3 atoms, 243 k-points, spin-polarised) to 56 s (6 atoms, 576 k-points, spin-polarised, light settings) on 4 vCPUs (Intel Xeon), summing to 2.7 min.", "r²SCAN single point, 5 runs (spin-polarised): from 12 s (12 atoms, 288 k-points, light settings) to 30 s (12 atoms, 400 k-points, light settings) on 16 vCPUs (Intel Xeon), summing to 1.8 min.", "r²SCAN relaxation (3 atoms, 1,125 k-points, spin-polarised, 6 steps): 20 s on 4 vCPUs (Intel Xeon).", "r²SCAN relaxation, 4 runs (spin-polarised): from 13 s (3 atoms, 6,400 k-points, 4 steps) to 53 s (6 atoms, 3,200 k-points, 5 steps) on 16 vCPUs, summing to 1.7 min.", "r²SCAN single point with band energies (3 atoms, 6,400 k-points, bands at 544 k-points, spin-polarised): 28 s on 16 vCPUs (Intel Xeon).", "Together these used 76 vCPU-minutes."]}}